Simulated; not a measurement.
{"formula": "Ba2Hf7O16", "space_group": "R-3", "property": "vacancy", "of": {"defect": "O vacancy", "site": ["O", "6c", 0, 0, 0.4328], "charge": 0}, "method": {"name": "r²SCAN supercell, relaxed in a fixed cell", "program": "dft", "known_error": "In 25 pure metals the vacancy's energy was 0.3 eV from the measured one on average and up to 1.1 eV off, and O's in twelve oxides 0.8 eV and up to 1.9; no alloy or metallic compound was checked, and of magnetic compounds only two oxides, whose O vacancies were 0.3 and 0.9 eV too high."}, "notes": ["It is in a supercell of 100 atoms that repeats every 11.7 Å.", "In the compound the chemical potential of O is at most its element's, and wherever it is lower, the vacancy costs less by as much.", "Only the neutral defect was calculated, though in a crystal with a gap a charged one may cost less.", "An element's sites are numbered in the order in which the structure lists them.", "The values leave out spin–orbit coupling.", "The remaining notes are on the crystal's structure and ground state.", "The gap in r²SCAN is typically 20 to 30% too narrow, by our tests."], "structure": {"cell": {"a": 6.437, "c": 27.028}, "sites": [["Ba", "6c", 0, 0, 0.3339], ["Hf", "3a", 0, 0, 0], ["Hf", "18f", 0.0028, 0.3672, 0.8835], ["O", "6c", 0, 0, 0.2337], ["O", "6c", 0, 0, 0.4328], ["O", "18f", 0.0053, 0.2677, 0.9549], ["O", "18f", 0.0126, 0.285, 0.1373]], "relaxed_in": "r²SCAN", "starting_structure": "a calculated one from the Materials Project"}, "values": {"formation_energy_with_its_atom_put_in_its_element_eV": 6.6, "the_same_with_no_atom_moved_eV": 6.78, "element_as": "O₂ molecules", "change_of_net_moment_muB": 0.0}, "ground_state": {"method": "r²SCAN", "program": "dft", "energy_above_hull_meV_per_atom": 46, "magnetic_order": "none"}, "notes_on_the_results": {"notes": ["Of the sites that DFT relaxed, the cheapest is O2.", "Relaxing moves the nearest atoms: 3 Hf by 0.05 Å inwards; 3 O by 0.09 Å inwards.", "The crystal's gap in r²SCAN is 4.62 eV, and the vacancy leaves 2.0 electrons in it, about 3.0 eV above the valence band.", "A learned potential (PET-OMat) gave DFT its first guesses, and found no other low minimum by pushing the atoms around this vacancy. DFT also started from the undistorted crystal, and that gave the form that counts. Also relaxed: O4 from the undistorted crystal, 0.02 eV higher (its largest move is O's 0.08 Å and its highest filled level lies about 2.9 eV above the valence band); O2 from its first guess, 1.38 eV higher (its largest move is O's 0.51 Å and its highest filled level lies about 4.6 eV above the valence band). Further sites were relaxed only with that potential, which can't rule out O3 and O1."]}, "run_times": {"this_property": ["The learned potential PET-OMat, relaxations of a supercell with a vacancy (99 atoms, 4 defect positions): 91 s on 16 vCPUs (Intel Xeon).", "r²SCAN relaxation in a fixed cell, 2 runs (99 atoms, 9 k-points): 42 s (6 steps) and 78 s (5 steps) on 16 vCPUs (AMD EPYC).", "r²SCAN single point, 4 runs (99 atoms, 9 k-points, spin-polarised): 58 s to 2.0 min each on 16 vCPUs (AMD EPYC), summing to 6.0 min.", "r²SCAN single point, 4 runs: from 13 s (25 atoms, 36 k-points) to 4.3 min (99 atoms, 16 k-points) on 4 vCPUs, summing to 7.8 min.", "r²SCAN single point, 4 runs (99 atoms, 9 k-points): from 59 s to 2.5 min (spin-polarised) on 16 vCPUs, summing to 6.7 min.", "r²SCAN single point, 2 runs (99 atoms): 5 s (16 k-points) and 5 s (9 k-points, spin-polarised) on one H100 GPU.", "r²SCAN relaxation in a fixed cell, 2 runs (99 atoms, 9 k-points): 5 s (7 steps) and 6 s (6 steps) on one H100 GPU.", "r²SCAN relaxation in a fixed cell (100 atoms, 9 k-points, 4 steps): 86 s on 16 vCPUs (Intel Xeon).", "Together these used 5.2 vCPU-hours and 22 s of an H100.", "Its runs, timed or not, include those on the perfect crystal, but not any shared ones behind its element's energy."]}}